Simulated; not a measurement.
{"material": "amorphous SiO₂/largely crystalline HfO₂ with an oxide layer of Dy, at 10.9×10¹⁴ cations/cm²", "family": "thinner and thicker dipole layers between amorphous silica and largely crystalline hafnia", "design": {"dopant": "Dy", "codopant": null, "share": 50, "cations": 12}, "added_cations_1e14_per_cm2": {"Dy": 10.88}, "method": "Learned potentials made this structure. NEP89 quenched the two films, and PET-MAD relaxed them, and then, with every mass set to 25 u, melted the middle of the stack at 5000 K, held it at 3200 K for 4.5 ps, cooled it to 1400 K in 9 ps and then to 100 K, and relaxed it. r²SCAN in our DFT code at 500 eV (PAW, Γ point, dipole correction) then relaxed it for up to 12 steps, towards 0.12 eV/Å. Atoms tagged 0 stayed where the potentials put them, and those tagged 2 moved as one body. The undoped stacks' and crystalline oxides' values were calculated beforehand in our DFT code, with the same PAW files. A threshold shift is the vacuum step of a blank, which is the same stack with a layer of HfO₂, less this stack's. The learned potential is poor for open 4f shells, so it melted Y in place of Dy, and only the DFT relaxation tells the two apart. There Dy is trivalent, with its 4f electrons held in the core, so their levels are left out of the gap. The blank's layer has as many cations as this one. What HSE06 adds to the blank is taken from a blank with eight. No cell was tested for whether bonds still join the silica to the hafnia.", "check_against_measurements": "At this dose the method failed its check. With La, Al and Y, mean shifts from the blank were 0.37 V off, where predicting no shift gives 0.29, though the three came out in the measured order. From the stack with no layer, which wasn't the check's zero, they were 0.20 V off. The measured values were interpolated or scaled from other doses, and the other elements and quantities are unchecked at this one. Measured with Dy alone, in other stacks: about −0.25 V from a 1 nm cap, of which an unknown share reached the interface (Van Elshocht et al., Journal of Vacuum Science and Technology B 27, 209, 2009).", "limits": "There is no silicon channel, gate metal or fixed charge, and the layer was put at the interface by hand. The potentials have no explicit long-range electrostatics. PET-MAD's energies favour large dipoles more than r²SCAN's do, so it probably exaggerates differences between layers. The slab's free faces can set its gap. The melt's height is fixed by an assumed volume for each oxide, which the added thickness mostly repeats.", "note": "This is one small glass. Its step scatters from glass to glass by 0.6 to 1.2 V, depending on the layer, so only the mean of many is a prediction. A state's shares are as our DFT code divides it among the atoms, and another division would give other shares.", "caution": "Some of these results are doubtful; see the notes after them.", "zero_of_the_shifts": "The blank only adds HfO₂ to HfO₂, which should shift nothing, yet its vacuum step lies 0.41 ± 0.05 V from that of the stack with no layer, for an unknown cause. So the zero of these shifts is unsure by about that much, and those from the blank were mostly more negative than the measured ones.", "threshold_shift_of_all_cells_V": {"mean": -0.648, "standard_error": 0.07, "cells": 127, "mean_from_the_stack_with_no_layer": -0.243}, "r2SCAN": {"vacuum_step_hafnia_less_silica_eV": -0.959, "slab_gap_eV": 3.918, "highest_filled_state_shares": {"Si": 0.0, "O": 0.95, "Hf": 0.04, "Dy": 0.01}, "lowest_empty_state_shares": {"Si": 0.04, "O": 0.61, "Hf": 0.17, "Dy": 0.18}, "threshold_shift_V": -0.544, "largest_force_left_eV_per_angstrom": 1.997, "dopants": {"Dy": {"effective_coordination_number": 5.22, "oxygen_bond_angstrom": 2.264, "share_of_its_oxygens_on_Si": 0.43, "share_of_its_oxygens_on_Hf": 0.57}}, "Si_O_Si_bridges": 40, "oxygens_on_one_Si": 16, "O_O_bonds": 0}, "structure_from_the_learned_potentials": {"cell_angstrom": [10.5, 10.5, 30.0], "elements": "Si O O Si O O Si O O O O O O O O O O O Si Si O Si O O O O Si Si O O Si O O Si Si O Si O Si Si O O O O Si Si O O O O O O O Si Si O O O Si Si Si O O Si O O O Si O O O Si O O O O Hf O O O O Hf O O O O Hf O O O O O O Hf O Hf O O Hf O O O O Hf Hf Hf Hf Hf O Hf Hf Hf Hf O Hf Hf Hf O Hf O O O O Hf O Hf O O O O O O O O O O Hf O O Hf O Hf O O Dy Dy Dy O O Dy Dy O O Dy O O O O Dy O O Dy O Dy Dy O O O O O Dy Dy O O", "tags": "001001101000110110010000100110111011001001111000011011011100100101110101111211211112112222121222212212221121211121221122111221112212122211222112111111111111111111111111111111", "positions_angstrom": [[9.808, 4.388, 6.007], [6.827, 3.411, 7.801], [9.114, 8.196, 14.121], [0.954, 9.727, 6.455], [6.502, 7.398, 5.459], [5.161, 6.928, 9.812], [3.012, 4.527, 9.224], [2.878, 5.903, 8.363], [7.969, 7.229, 9.841], [0.759, 0.532, 5.469], [5.803, 4.938, 6.011], [9.678, 7.114, 7.462], [6.429, 6.607, 11.903], [5.874, 10.44, 11.365], [9.866, 4.404, 7.622], [3.309, 8.403, 9.354], [1.889, 2.096, 11.171], [4.779, 7.23, 7.296], [6.358, 0.833, 6.443], [2.293, 0.628, 10.474], [8.28, 4.0, 5.613], [10.03, 7.358, 5.899], [0.396, 3.266, 5.514], [7.738, 0.859, 7.341], [6.459, 4.762, 10.023], [0.888, 8.255, 5.773], [6.811, 3.658, 6.204], [9.001, 9.437, 15.315], [9.62, 9.159, 11.687], [4.859, 0.7, 7.159], [0.012, 4.201, 9.058], [10.43, 6.699, 12.419], [7.208, 1.674, 12.771], [3.263, 0.778, 7.593], [5.886, 3.494, 9.13], [3.201, 4.85, 10.766], [3.914, 7.117, 8.639], [10.159, 9.804, 7.477], [9.93, 10.469, 10.818], [6.037, 6.415, 6.654], [4.265, 3.652, 8.62], [0.559, 2.779, 14.906], [6.219, 2.234, 10.086], [1.576, 3.85, 8.914], [6.619, 6.351, 10.309], [0.844, 1.93, 6.319], [7.196, 6.24, 7.812], [6.655, 10.052, 5.462], [10.175, 5.834, 5.333], [4.782, 2.319, 12.242], [10.145, 5.391, 10.143], [2.39, 1.992, 6.882], [9.618, 0.303, 14.696], [6.054, 1.524, 11.578], [7.415, 8.677, 5.856], [5.712, 4.981, 14.175], [9.998, 2.895, 9.904], [3.216, 0.912, 9.201], [9.21, 0.554, 7.988], [8.287, 7.394, 8.231], [0.35, 2.593, 11.232], [6.299, 2.237, 5.598], [8.869, 8.301, 5.211], [10.286, 8.271, 12.909], [10.222, 1.77, 7.519], [0.886, 10.43, 10.103], [10.017, 1.307, 11.862], [4.579, 4.088, 14.886], [7.6, 8.695, 7.498], [8.934, 0.268, 9.582], [2.43, 9.941, 7.123], [9.982, 5.272, 11.776], [9.527, 2.688, 17.738], [9.49, 5.09, 21.15], [2.1, 10.401, 16.218], [6.158, 8.902, 24.777], [7.139, 5.3, 17.188], [0.67, 4.839, 18.96], [2.66, 8.904, 24.779], [9.654, 10.245, 20.98], [6.134, 0.016, 21.077], [9.873, 9.091, 18.792], [10.133, 7.708, 20.277], [4.404, 6.499, 22.775], [4.413, 3.318, 19.171], [6.022, 7.058, 20.678], [4.402, 2.501, 24.351], [9.656, 6.463, 24.736], [0.906, 9.223, 22.966], [2.656, 3.649, 24.789], [2.462, 5.143, 21.085], [6.154, 1.208, 24.722], [8.157, 0.201, 18.668], [2.656, 10.338, 23.246], [0.898, 1.253, 22.766], [6.158, 10.339, 23.249], [4.402, 1.248, 22.765], [5.892, 6.828, 17.114], [9.657, 10.343, 23.252], [9.658, 8.906, 24.784], [4.155, 4.662, 16.357], [4.407, 9.221, 22.96], [7.906, 1.252, 22.77], [4.408, 7.755, 24.356], [0.915, 0.976, 20.647], [8.014, 0.982, 20.604], [0.904, 2.501, 24.356], [7.636, 1.953, 17.576], [6.151, 3.65, 24.779], [1.422, 6.796, 20.21], [3.831, 6.652, 17.068], [9.491, 3.885, 19.551], [7.909, 7.755, 24.356], [8.29, 5.458, 15.652], [6.154, 5.089, 23.255], [2.655, 5.09, 23.261], [2.542, 4.128, 19.388], [3.954, 8.618, 16.658], [0.907, 7.757, 24.361], [9.654, 1.21, 24.726], [2.168, 2.486, 20.436], [0.786, 0.282, 18.714], [8.089, 8.119, 18.65], [9.656, 5.093, 23.262], [7.91, 6.501, 22.774], [2.732, 9.699, 17.985], [4.546, 9.016, 19.075], [6.305, 3.5, 17.269], [7.907, 3.975, 22.969], [7.91, 9.224, 22.964], [2.694, 0.01, 21.127], [2.656, 6.462, 24.732], [7.84, 2.043, 15.554], [2.652, 1.208, 24.717], [0.905, 3.976, 22.974], [6.159, 6.459, 24.726], [4.388, 2.44, 17.364], [2.777, 7.859, 21.014], [4.402, 3.972, 22.964], [7.904, 2.503, 24.356], [9.654, 3.652, 24.788], [4.638, 8.339, 20.926], [7.448, 2.58, 19.6], [0.902, 6.504, 22.778], [9.072, 2.347, 13.864], [0.466, 1.266, 16.566], [6.373, 9.084, 17.721], [3.002, 10.433, 11.707], [2.424, 6.589, 15.659], [1.687, 4.453, 15.72], [8.15, 6.789, 20.485], [4.239, 10.444, 14.142], [0.375, 3.905, 12.186], [7.611, 6.248, 13.808], [4.695, 2.482, 15.161], [8.135, 5.247, 18.848], [9.784, 2.237, 20.664], [3.857, 7.578, 12.887], [2.894, 8.722, 14.612], [1.379, 8.25, 18.554], [2.997, 6.073, 18.708], [6.189, 0.732, 14.726], [7.375, 9.449, 15.579], [3.189, 1.616, 13.327], [4.467, 8.86, 11.204], [3.211, 4.174, 13.969], [1.093, 8.896, 13.484], [9.812, 9.254, 16.706], [8.617, 4.855, 12.527], [3.64, 0.932, 18.477], [4.243, 1.485, 20.528], [4.305, 5.58, 12.379], [5.874, 0.854, 17.075], [2.329, 3.024, 17.25]]}, "structure_after_r2SCAN": {"cell_angstrom": [10.5, 10.5, 30.0], "elements": "Si O O Si O O Si O O O O O O O O O O O Si Si O Si O O O O Si Si O O Si O O Si Si O Si O Si Si O O O O Si Si O O O O O O O Si Si O O O Si Si Si O O Si O O O Si O O O Si O O O O Hf O O O O Hf O O O O Hf O O O O O O Hf O Hf O O Hf O O O O Hf Hf Hf Hf Hf O Hf Hf Hf Hf O Hf Hf Hf O Hf O O O O Hf O Hf O O O O O O O O O O Hf O O Hf O Hf O O Dy Dy Dy O O Dy Dy O O Dy O O O O Dy O O Dy O Dy Dy O O O O O Dy Dy O O", "tags": "001001101000110110010000100110111011001001111000011011011100100101110101111211211112112222121222212212221121211121221122111221112212122211222112111111111111111111111111111111", "positions_angstrom": [[9.808, 4.388, 6.007], [6.827, 3.411, 7.801], [9.051, 8.072, 14.015], [0.954, 9.727, 6.455], [6.502, 7.398, 5.459], [5.155, 6.893, 9.784], [3.002, 4.513, 9.201], [2.878, 5.903, 8.363], [7.961, 7.201, 9.836], [0.759, 0.532, 5.469], [5.803, 4.938, 6.011], [9.678, 7.114, 7.462], [6.382, 6.578, 11.876], [5.896, 10.367, 11.507], [9.866, 4.404, 7.622], [3.321, 8.41, 9.347], [1.885, 2.06, 11.143], [4.779, 7.23, 7.296], [6.358, 0.833, 6.443], [2.282, 0.591, 10.442], [8.28, 4.0, 5.613], [10.03, 7.358, 5.899], [0.396, 3.266, 5.514], [7.738, 0.859, 7.341], [6.432, 4.72, 10.02], [0.888, 8.255, 5.773], [6.811, 3.658, 6.204], [8.853, 9.29, 15.198], [9.614, 9.115, 11.634], [4.859, 0.7, 7.159], [0.049, 4.165, 9.027], [10.337, 6.626, 12.37], [7.284, 1.702, 12.61], [3.263, 0.778, 7.593], [5.868, 3.462, 9.12], [3.146, 4.806, 10.748], [3.914, 7.117, 8.639], [10.159, 9.804, 7.477], [9.928, 10.441, 10.795], [6.037, 6.415, 6.654], [4.265, 3.652, 8.62], [0.868, 2.326, 14.592], [6.151, 2.155, 10.024], [1.599, 3.797, 8.836], [6.603, 6.312, 10.29], [0.844, 1.93, 6.319], [7.196, 6.24, 7.812], [6.655, 10.052, 5.462], [10.175, 5.834, 5.333], [4.765, 2.191, 12.244], [10.224, 5.385, 10.067], [2.39, 1.992, 6.882], [9.522, 0.152, 14.604], [6.049, 1.484, 11.535], [7.415, 8.677, 5.856], [5.743, 4.807, 14.101], [10.021, 2.88, 9.891], [3.222, 0.913, 9.192], [9.21, 0.554, 7.988], [8.287, 7.394, 8.231], [0.354, 2.562, 11.229], [6.299, 2.237, 5.598], [8.869, 8.301, 5.211], [10.252, 8.199, 12.85], [10.222, 1.77, 7.519], [0.874, 10.408, 10.056], [10.029, 1.264, 11.834], [4.607, 3.852, 14.734], [7.6, 8.695, 7.498], [8.919, 0.254, 9.57], [2.43, 9.941, 7.123], [9.95, 5.221, 11.67], [9.621, 2.462, 17.328], [9.702, 4.96, 20.702], [1.919, 9.762, 16.217], [6.043, 8.531, 24.42], [7.25, 5.0, 16.772], [0.846, 4.702, 18.576], [2.545, 8.534, 24.422], [9.548, 10.093, 20.664], [6.178, 0.07, 20.721], [9.664, 8.875, 18.744], [9.767, 7.546, 20.299], [4.29, 6.128, 22.418], [4.486, 2.888, 18.96], [5.786, 6.036, 20.398], [4.288, 2.13, 23.994], [9.541, 6.092, 24.379], [0.792, 8.853, 22.609], [2.542, 3.279, 24.431], [2.363, 4.807, 20.848], [6.039, 0.837, 24.365], [8.133, 0.066, 18.417], [2.542, 9.968, 22.888], [0.784, 0.882, 22.409], [6.044, 9.968, 22.892], [4.288, 0.878, 22.408], [6.058, 6.57, 16.634], [9.543, 9.972, 22.895], [9.543, 8.536, 24.426], [4.147, 4.324, 16.225], [4.293, 8.851, 22.603], [7.792, 0.881, 22.412], [4.293, 7.384, 23.998], [0.861, 0.817, 20.335], [7.982, 0.919, 20.3], [0.789, 2.13, 23.999], [7.645, 1.747, 17.286], [6.036, 3.279, 24.421], [0.855, 6.339, 20.205], [4.001, 6.316, 16.847], [9.61, 3.649, 19.098], [7.794, 7.384, 23.999], [8.458, 4.925, 15.236], [6.04, 4.719, 22.898], [2.54, 4.72, 22.904], [2.713, 3.943, 19.138], [3.995, 8.328, 16.694], [0.792, 7.386, 24.004], [9.54, 0.84, 24.369], [2.172, 2.23, 20.038], [0.694, -0.052, 18.492], [7.8, 7.976, 18.617], [9.542, 4.722, 22.905], [7.795, 6.13, 22.416], [2.555, 9.223, 18.026], [4.532, 8.693, 19.147], [6.326, 3.303, 17.013], [7.792, 3.604, 22.612], [7.796, 8.853, 22.606], [2.501, -0.324, 20.758], [2.542, 6.091, 24.375], [7.712, 1.876, 15.285], [2.538, 0.837, 24.36], [0.791, 3.606, 22.617], [6.045, 6.089, 24.369], [4.384, 2.1, 17.146], [2.359, 7.453, 20.816], [4.287, 3.602, 22.606], [7.79, 2.133, 23.998], [9.539, 3.281, 24.431], [4.267, 7.298, 20.642], [7.623, 2.564, 19.207], [0.788, 6.133, 22.421], [9.07, 2.316, 13.795], [0.468, 0.836, 16.324], [6.166, 8.939, 17.542], [2.982, 10.371, 11.659], [2.487, 6.298, 15.556], [1.688, 4.15, 15.614], [7.899, 6.383, 20.135], [4.067, 10.298, 14.154], [0.342, 3.886, 12.171], [7.65, 6.115, 13.654], [4.697, 2.246, 14.972], [8.358, 5.094, 18.351], [9.794, 2.137, 20.389], [3.841, 7.462, 12.84], [2.858, 8.492, 14.628], [1.044, 7.809, 18.513], [3.472, 5.86, 18.657], [6.137, 0.541, 14.399], [7.222, 9.284, 15.34], [3.066, 1.515, 13.311], [4.445, 8.798, 11.235], [3.237, 4.006, 13.838], [1.09, 8.752, 13.418], [9.607, 9.047, 16.599], [8.517, 4.785, 12.234], [3.577, 0.495, 18.094], [4.194, 0.962, 20.171], [4.302, 5.48, 12.353], [5.896, 0.64, 16.865], [2.355, 2.729, 17.075]]}, "notes_on_the_results": {"known_limit": "Where our DFT code holds a lanthanide's 4f shell in the core, it uses pslibrary's PAW files with an added f projector. That projector was set by agreement with VASP, so a repeat in VASP isn't wholly independent. "}, "run_times": ["melt and quench of 2 cells with the learned potential PET-MAD, 64 runs (174 atoms): 2,479 to 5,408 s each on 4 vCPUs (AMD EPYC, Intel Xeon).", "r²SCAN relaxation in our DFT code, 127 runs (174 atoms): 151 to 1,354 s each on 16 vCPUs (AMD EPYC, Intel Xeon).", "HSE06 single point in our DFT code, 4 runs (174 atoms): 646 to 1,273 s each on 16 vCPUs (AMD EPYC, Intel Xeon)."]}